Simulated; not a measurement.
{"formula": "La2YSe4", "space_group": "Cmcm", "property": "band gap", "method": {"name": "HSE06, without phonons or spin–orbit coupling", "program": "dft", "known_error": "In our tests HSE06 closed several narrow gaps, of up to 0.3 eV, and an optical one of 0.75 eV. A zero can also be false where the real crystal has a lower symmetry."}, "notes": ["The calculation keeps the crystal's symmetry, so it could miss a gap that needs orbitals or charges to order, or atoms to pair."], "structure": {"cell": {"a": 4.049, "b": 14.19, "c": 14.105}, "sites": [["La", "8f", 0, 0.3692, 0.0735], ["Y", "4c", 0, 0.127, 0.25], ["Se", "4a", 0, 0, 0], ["Se", "4c", 0, 0.483, 0.25], ["Se", "8f", 0, 0.2819, 0.6267]], "relaxed_in": "r²SCAN+rVV10", "starting_structure": "a calculated one from the Alexandria database"}, "values": {"band_gap_eV": 0.0}, "ground_state": {"method": "r²SCAN+rVV10", "program": "dft", "energy_above_hull_meV_per_atom": 108, "band_gap_eV": 0.0, "magnetic_order": "none"}, "run_times": {"this_property": ["HSE06 single point with band energies (14 atoms, 40 k-points, bands at 7 k-points): 34 s on 32 vCPUs (Intel Xeon)."]}}